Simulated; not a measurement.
{"formula": "K2AgVS4", "space_group": "Fddd", "property": "relaxed structure and ground state", "method": {"name": "vdW-DF-cx", "program": "VASP 6.6.1", "in_general": "The crystal is relaxed with density functional theory in VASP, a plane-wave PAW code, using vdW-DF-cx, a nonlocal van der Waals functional, with spin. DFT starts from a learned potential's guess (PET-MAD or PET-OMat) where that lies near the starting structure, and from the starting structure too where the guess goes far. A few collinear magnetic orders are tried wherever a moment survives, and the relaxation keeps the starting symmetry unless such an order lowers it. All this is at 0 K, for perfectly ordered crystals, without zero-point energy, spin–orbit coupling or a Hubbard U. VASP gives the energies, forces and stresses, and our own optimiser moves the atoms and the cell, with the stress corrected for the finite cutoff."}, "structure": {"origin_choice": 2, "cell": {"a": 5.722, "b": 12.808, "c": 22.06}, "sites": [["K", "16g", 0.125, 0.125, 0.4433], ["Ag", "8a", 0.125, 0.125, 0.125], ["V", "8b", 0.125, 0.125, 0.625], ["S", "32h", 0.0803, 0.273, 0.9332]], "relaxed_in": "vdW-DF-cx", "starting_structure": "a measured one from the Crystallography Open Database", "before_relaxation": {"space_group": "Fddd", "origin_choice": 2, "cell": {"a": 5.807, "b": 12.939, "c": 22.296}, "sites": [["K", "16g", 0.125, 0.125, 0.4442], ["Ag", "8a", 0.125, 0.125, 0.125], ["V", "8b", 0.125, 0.125, 0.625], ["S", "32h", 0.0781, 0.2739, 0.9324]]}}, "values": {"volume_Å3_per_atom": 25.26, "density_g_per_cm3": 3.0, "formation_energy_eV_per_atom": -0.986, "band_gap_eV": 1.3, "least_direct_gap_eV": 1.4, "magnetic_order": "none"}, "measured": ["Measured at an unlisted temperature: a = 5.807 Å, b = 12.939 Å and c = 22.296 Å (Bensch and Dürichen, Chemische Berichte, 1996; COD 1509426). The relaxed volume is 3.5% smaller. In the measured cell, the relaxed fractional coordinates put every atom within 0.03 Å of its measured place."], "notes_on_the_results": {"notes": ["Relaxed K₂AgVS₄: space group Fddd, 16 atoms in the primitive cell, 25.26 Å³ per atom, 3.00 g/cm³", "Neighbours: K has 8 S at 3.23 to 3.65 Å. Ag has 4 S at 2.49 Å and 2 V at 2.86 Å [AgS₄ tetrahedron, angles 95 to 118°]. V has 4 S at 2.18 Å and 2 Ag at 2.86 Å [VS₄ tetrahedron, angles 106 to 115°]. S has 1 V at 2.18 Å, 1 Ag at 2.49 Å (V–S–Ag 75°) and 4 K at 3.23 to 3.65 Å. The shortest K–Ag distance is 3.82 Å and K–V 3.82 Å.", "Formation energy: −0.986 eV per atom, from bcc K (space group Im-3m), fcc Ag (space group Fm-3m), bcc V (space group Im-3m) and orthorhombic S₈ (space group Fddd).", "Magnetism: no moments survive from a start with parallel spins.", "Band gap (vdW-DF-cx): 1.30 eV, indirect, from a point near k = (0.48, 0, 0) to Γ. The least direct gap is 1.40 eV, at a point near k = (0.48, 0, 0). Here k is in the reciprocal axes of the conventional cell."]}, "run_times": {"this_calculation": ["VASP, vdW-DF-cx single point, 2 runs (16 atoms): 40 s (15 k-points, spin-polarised, light settings) and 2.0 min (81 k-points) on 32 vCPUs.", "The learned potential PET-OMat, finite-difference Hessian to precondition DFT's relaxation (16 atoms): 7 s on 4 vCPUs (AMD EPYC).", "VASP, vdW-DF-cx relaxation (16 atoms, 15 k-points, 4 steps): 3.8 min on 32 vCPUs (Intel Xeon).", "VASP, vdW-DF-cx single point with band energies (16 atoms, 20 k-points, bands at 111 k-points): 9.2 min on 32 vCPUs (Intel Xeon).", "Together these used 8.3 vCPU-hours."]}}